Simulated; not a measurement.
{"formula": "UGeCl6", "space_group": "R-3", "property": "effective masses", "method": {"name": "r²SCAN+U without spin–orbit coupling or phonons, as the bare bands' conductivity masses, averaged over each edge's carriers at 300 K", "program": "The DFT code and BoltzTraP2 26.3.1", "known_error": "We have no test on magnets or on bands as narrow as its electrons', whose masses depend strongly on the functional and the U, and whose real carriers often hop as small polarons."}, "notes": ["A carrier's mass is the harmonic mean over directions.", "The distance to the next band is the least at one k-point, among the states within 0.1 eV of the edge.", "A density-of-states mass is that of one band with both spins which would hold as many carriers.", "The moments are held in their order, which a real crystal may have lost at 300 K. Another order, even of nearly the same energy, can halve or double a heavy mass.", "These masses can depend strongly on the U, and with the same U two codes differed by a quarter in one of our tests. Real carriers in such a crystal may hop as small polarons, which are left out.", "In reality an actinide's 5f bands are much changed by spin–orbit coupling and by correlation, which are left out, so the figures for any edge that is made of them are only a rough guide.", "Coordinates of k are in the reciprocal axes of the conventional cell.", "The remaining notes are on the crystal's structure and ground state.", "The ground state's moments on uranium are the spins alone, without the orbital moments that spin–orbit coupling brings. The real moments on uranium, and their order, may be quite different, or they may vanish.", "In our tests on UO₂, CeO₂ and CeF₃, the gap in r²SCAN+U was about 1 to 3 eV too narrow (against the measured gaps in Chen and Kaltsoyannis, J. Phys. Chem. C 126, 11426, 2022; Lukens et al., Chemical Science, 2023; and Itoh et al., Journal of Luminescence, 2009).", "With spin–orbit coupling a gap in r²SCAN+U is usually too narrow, so it needn't be nearer the real one than the gap without.", "r²SCAN+U can choose the wrong magnetic order, or give one to a crystal that really has none."], "caution": "Some of these results are doubtful; see the notes after them.", "values": {"electron_mass_mₑ": 3.9, "electron_masses_by_direction_mₑ": {"in the ab plane": 4.1, "along c": 3.5}, "electron_density_of_states_mass_mₑ": 5.1, "effective_density_of_conduction_states_at_300_K_per_cm3": 2.9e+20, "conduction_bottom_at": "zone-boundary point k = (0, 0.5, 1)", "distance_to_the_next_conduction_band_of_its_spin_eV": 0.01, "distance_to_the_conduction_bottom_of_the_other_spin_eV": 1.04, "hole_mass_mₑ": 0.88, "hole_masses_by_direction_mₑ": {"in the ab plane": 0.8, "along c": 1.1}, "hole_density_of_states_mass_mₑ": 0.53, "effective_density_of_valence_states_at_300_K_per_cm3": 9.6e+18, "valence_top_at": "zone-boundary point k = (0, 0, 1.5)", "distance_to_the_next_valence_band_of_its_spin_eV": 0.63, "distance_to_the_valence_top_of_the_other_spin_eV": 0.89}, "structure": {"cell": {"a": 6.545, "c": 18.393}, "sites": [["U", "3a", 0, 0, 0], ["Ge", "3b", 0, 0, 0.5], ["Cl", "18f", 0.0043, 0.3405, 0.7506]], "relaxed_in": "r²SCAN+U (U = 1 eV on uranium)", "starting_structure": "a calculated one from the Alexandria database"}, "ground_state": {"method": "r²SCAN+U", "program": "dft", "energy_above_hull_meV_per_atom": 66, "magnetic_order": "ferromagnetic", "kind_of_order_is_decided_in_this_method": false}, "notes_on_the_results": {"notes": ["The gap of these bands, 1.17 eV, is well under HSE06's, 2.42, so their edges may be other states than the real ones, or have other shapes.", "The remaining notes are on the crystal's structure and ground state.", "The magnetic order is undecided, since the lowest states are too close to rank with confidence.", "The gap depends on the order: in r²SCAN+U and on the same k-points, another state, with opposed spins and no net moment, has a gap that is 0.19 eV wider."]}, "run_times": {"this_property": ["r²SCAN+U single point with band energies, 5 runs (8 atoms, 200 k-points, spin-polarised): from 12 s (bands at 112 k-points) to 37 s (bands at 286 k-points) on 16 vCPUs, summing to 1.7 min.", "BoltzTraP2, band interpolation and Boltzmann transport (8 atoms, 3 bands, 401 irreducible k-points): 7 s on 4 vCPUs (AMD EPYC).", "Together these used 27 vCPU-minutes."]}}